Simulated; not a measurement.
{"formula": "Pb2I3Cl", "space_group": "P-3m1", "property": "relaxed structure and formation energy", "method": {"name": "r²SCAN+rVV10", "program": "dft", "known_error": "On layered crystals in our tests, it missed measured formation enthalpies by 0.08 eV per atom and volumes by 1.9% on average. Its competing phases and elements may have used any of our builds. Put on one zero, their energies agreed within 0.13 meV per atom in nine of ten, but about one magnetic run in fifty ended in another state."}, "notes": ["A learned potential took the relaxation's first steps, and DFT finished it. No distortion of lower symmetry was looked for, except any that an order of spins or orbitals brings, so the crystal may be unstable against one.", "The values with spin–orbit coupling rest on a further run, with no atom moved. All the others leave it out. In our tests on four compounds of Pb, formation energies lay 0.12 eV per atom below measured enthalpies on average without the coupling, and 0.03 below with it.", "The hull is built from a list of measured and predicted phases of these elements, in the same method. Most of those were relaxed by a learned potential and then loosely by DFT, which in a few left the potential's cell as it was.", "Without spin–orbit coupling, which lowers free atoms of Tl, Pb, Bi and Po, the cohesive energy is too high.", "A label such as Pb1 counts that element's sites, in the structure's order.", "The formation energy is relative to fcc Pb, solid I₂ and Cl₂ molecules.", "Our list of phases has no other structure of this formula, so none was compared.", "Without spin–orbit coupling, the gap in r²SCAN+rVV10 of a halide of Tl or Pb is typically about 10% too narrow.", "With spin–orbit coupling a gap in r²SCAN+rVV10 is usually too narrow, so it needn't be nearer the real one than the gap without."], "values": {"formation_energy_eV_per_atom": -0.876, "energy_above_hull_meV_per_atom": 42, "cohesive_energy_eV_per_atom": 2.86, "band_gap_eV": 2.51, "gap_is_direct": true, "least_direct_gap_eV": 2.51, "density_g_per_cm3": 5.67, "volume_Å3_per_atom": 40.54, "magnetic_order": "none", "formation_energy_with_spin_orbit_eV_per_atom": -0.786, "band_gap_with_spin_orbit_eV": 1.8, "least_direct_gap_with_spin_orbit_eV": 1.8, "dimensions_of_bonding": 2, "is_polar": false, "nearest_neighbours_Å": {"Pb–Cl": 2.94, "Pb–I": 3.23}, "neighbours": {"Pb1": "6 I at 3.23 Å [PbI₆ octahedron]", "Pb2": "2 Cl at 2.94 Å and 4 I at 3.23 Å [PbCl₂I₄ octahedron, angles 86 to 94°]", "I": "3 Pb at 3.23 Å", "Cl": "3 Pb at 2.94 Å"}, "lowest_mixture_of_other_formulas": [{"formula": "PbI2", "space_group": "P6_3mc", "share_of_atoms": 0.5, "formation_energy_eV_per_atom": -0.732, "structure_is_from": "the Materials Project"}, {"formula": "PbICl", "space_group": "Pnma", "share_of_atoms": 0.5, "formation_energy_eV_per_atom": -1.104, "structure_is_from": "the Materials Project"}], "energy_above_that_mixture_meV_per_atom": 42}, "structure": {"cell": {"a": 8.959, "c": 6.999}, "sites": [["Pb", "1a", 0, 0, 0], ["Pb", "3e", 0.5, 0, 0], ["I", "6i", 0.1667, 0.8333, 0.2761], ["Cl", "2d", "1/3", "2/3", 0.8014]], "relaxed_in": "r²SCAN+rVV10", "before_relaxation": {"source": "a calculated one from the Alexandria database", "space_group": "P-3m1", "cell": {"a": 9.14, "c": 7.57}, "sites": [["Pb", "1a", 0, 0, 0], ["Pb", "3e", 0.5, 0, 0], ["I", "6i", 0.1656, 0.8344, 0.255], ["Cl", "2d", "1/3", "2/3", 0.8231]]}}, "notes_on_the_results": {"notes": ["Through its 6 I, Pb1 shares edges with 6 Pb. Through its 4 I and 2 Cl, Pb2 shares edges with 6 Pb.", "The strongest bonds, judged by their lengths, form layers, and the shortest contact between those is I–I at 4.06 Å.", "No moments survive from a start with parallel spins.", "The band gap is direct, at A."]}, "run_times": {"relaxation_and_ground_state": ["The learned potential PET-MAD, first guess at the structure, which DFT may not use (12 atoms): 10 s on 4 vCPUs (AMD EPYC).", "r²SCAN+rVV10 single point, 2 runs (12 atoms): 13 s (18 k-points) and 31 s (36 k-points, spin-polarised) on 4 vCPUs (Intel Xeon).", "r²SCAN+rVV10 relaxation, 2 runs (12 atoms): 6 s (36 k-points, 7 steps) and 13 s (150 k-points, 2 steps) on 16 vCPUs.", "r²SCAN+rVV10 single point with band energies (12 atoms, 36 k-points, bands at 50 k-points): 20 s on 16 vCPUs (Intel Xeon).", "r²SCAN+rVV10 single point with band energies (12 atoms, 36 k-points, bands at 16 k-points): 21 s on 4 vCPUs (Intel Xeon).", "r²SCAN+rVV10+SOC single point with band energies, 2 runs (12 atoms, 18 k-points): 7 s (bands at 9 k-points) and 15 s (with a search for the band edges over many further k-points) on 16 vCPUs.", "Together these used 21 vCPU-minutes."]}}